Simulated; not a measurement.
{"formula": "CaMo6Se8", "space_group": "R-3", "property": "plasma frequency and Fermi velocity", "method": {"name": "r²SCAN", "program": "The DFT code and BoltzTraP2 26.3.1", "known_error": "In our tests on 28 metals, its plasma frequencies missed the measured ones by 13% in the median and were mostly too high, most of all in the magnets Fe and FeSn, at 1.7 and 2.6 times the measured."}, "notes": ["BoltzTraP2 interpolated the bands from 892 irreducible k-points. The sums over the Fermi surface are at 300 K, without spin–orbit coupling. The plasma frequency is Drude's, unscreened. All electrons are taken to have one mean free path λ, which isn't calculated. Correlations that make electrons heavier are left out."], "structure": {"cell": {"a": 9.608, "c": 11.897}, "sites": [["Ca", "3a", 0, 0, 0], ["Mo", "18f", 0.0157, 0.1669, 0.4069], ["Se", "6c", 0, 0, 0.239], ["Se", "18f", 0.0017, 0.3736, 0.251]], "relaxed_in": "r²SCAN", "starting_structure": "a calculated one from the Alexandria database"}, "values": {"plasma_frequency_eV": 1.07, "rms_fermi_velocity_1e5_m_per_s": 1.31, "resistivity_times_mean_free_path_1e-16_ohm_m2": 66.0, "lowest_plasma_frequency_eV": 1.03, "highest_plasma_frequency_eV": 1.15, "resistivity_times_mean_free_path_along_best_axis_1e-16_ohm_m2": 58.3, "resistivity_times_mean_free_path_along_worst_axis_1e-16_ohm_m2": 70.6}, "ground_state": {"method": "r²SCAN", "program": "dft", "energy_above_hull_meV_per_atom": 6, "magnetic_order": "none"}, "notes_on_the_results": {"notes": ["The plasma frequency is 1.03 eV in the ab plane and 1.15 along c, with a root mean square of 1.07. On their own k-mesh, these sums have 0.54 states per eV and atom at the Fermi level.", "The resistivity times λ is 70.6 × 10⁻¹⁶ Ω m² in the ab plane and 58.3 along c, with a harmonic mean of 66.0.", "The remaining notes are on the crystal's structure and ground state.", "The ground state's Fermi level lies about 0.3 eV below a gap of about 1.3 eV, with 2 holes between them for every 15 atoms."]}, "run_times": {"this_property": ["r²SCAN single point with band energies, 7 runs (15 atoms, 128 k-points): from 24 s (bands at 46 k-points) to 91 s (bands at 320 k-points) on 16 vCPUs (Intel Xeon), summing to 5.8 min.", "BoltzTraP2, band interpolation and Boltzmann transport, 4 runs (15 atoms, 4 bands): from 3 s (46 irreducible k-points) to 5 s (892 irreducible k-points) on 4 vCPUs (AMD EPYC), summing to 14 s.", "Together these used 94 vCPU-minutes."]}}